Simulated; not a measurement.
{"formula": "Sr2Au4Sn3Ge", "space_group": "P-4m2", "property": "plasma frequency and Fermi velocity", "method": {"name": "r²SCAN", "program": "The DFT code and BoltzTraP2 26.3.1", "known_error": "In our tests on 28 metals, its plasma frequencies missed the measured ones by 13% in the median and were mostly too high, most of all in the magnets Fe and FeSn, at 1.7 and 2.6 times the measured."}, "notes": ["BoltzTraP2 interpolated the bands from 544 irreducible k-points. The sums over the Fermi surface are at 300 K, without spin–orbit coupling. The plasma frequency is Drude's, unscreened. All electrons are taken to have one mean free path λ, which isn't calculated. Correlations that make electrons heavier are left out."], "values": {"plasma_frequency_eV": 4.67, "rms_fermi_velocity_1e5_m_per_s": 7.33, "resistivity_times_mean_free_path_1e-16_ohm_m2": 17.4, "lowest_plasma_frequency_eV": 3.61, "highest_plasma_frequency_eV": 5.11, "resistivity_times_mean_free_path_along_best_axis_1e-16_ohm_m2": 14.3, "resistivity_times_mean_free_path_along_worst_axis_1e-16_ohm_m2": 30.7}, "structure": {"cell": {"a": 4.691, "c": 11.072}, "sites": [["Sr", "2g", 0, 0.5, 0.2472], ["Au", "1a", 0, 0, 0], ["Au", "1b", 0.5, 0.5, 0], ["Au", "2g", 0, 0.5, 0.6258], ["Sn", "1c", 0.5, 0.5, 0.5], ["Sn", "2g", 0, 0.5, 0.8683], ["Ge", "1d", 0, 0, 0.5]], "relaxed_in": "r²SCAN", "starting_structure": "a calculated one from the Alexandria database"}, "ground_state": {"method": "r²SCAN", "program": "dft", "energy_above_hull_meV_per_atom": 19, "magnetic_order": "none"}, "notes_on_the_results": {"notes": ["The plasma frequency is 5.11 eV in the ab plane and 3.61 along c, with a root mean square of 4.67. On their own k-mesh, these sums have 0.38 states per eV and atom at the Fermi level.", "The resistivity times λ is 14.3 × 10⁻¹⁶ Ω m² in the ab plane and 30.7 along c, with a harmonic mean of 17.4."]}, "run_times": {"this_property": ["r²SCAN single point with band energies (10 atoms, 196 k-points, bands at 40 k-points): 32 s on 4 vCPUs (AMD EPYC).", "r²SCAN single point with band energies, 6 runs (10 atoms, 196 k-points): from 12 s (bands at 92 k-points) to 43 s (bands at 320 k-points) on 16 vCPUs (AMD EPYC), summing to 3.2 min.", "BoltzTraP2, band interpolation and Boltzmann transport, 4 runs (10 atoms, 5 bands): from 8 s (40 irreducible k-points) to 12 s (544 irreducible k-points) on 4 vCPUs (AMD EPYC), summing to 39 s.", "Together these used 56 vCPU-minutes."]}}